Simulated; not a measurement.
{"formula": "V6SnSi", "space_group": "Pm-3", "property": "magnetocrystalline anisotropy and orbital moments", "method": {"name": "r²SCAN with spin–orbit coupling, by second variation with a local stand-in for r²SCAN's exchange–correlation kernel in the spins' response", "program": "dft", "known_error": "We haven't tested its orbital moments against measurements."}, "notes": ["Orbital moments are means over a site's atoms, within atomic spheres, in second variation, and positive where parallel to the atom's spin.", "The finest k-mesh has 432 points, with 72 empty bands and a smearing of 0.1 eV."], "caution": "The crystal's structure or ground state is in some doubt; see the notes after the results.", "structure": {"cell": {"a": 4.81}, "sites": [["V", "6f", 0.2668, 0, 0.5], ["Sn", "1a", 0, 0, 0], ["Si", "1b", 0.5, 0.5, 0.5]], "relaxed_in": "r²SCAN", "starting_structure": "a calculated one from the Materials Project"}, "values": {"anisotropy_constant_MJ_per_m3": null, "spin_magnetisation_T": 0.15, "orbital_moments_μB": {"spins along a": {"V": -0.003}}}, "ground_state": {"method": "r²SCAN", "program": "dft", "energy_above_hull_meV_per_atom": 48, "magnetic_order": "ferromagnetic", "kind_of_order_is_decided_in_this_method": false}, "notes_on_the_results": {"notes": ["Spin–orbit coupling is added to the collinear state by second variation. In r²SCAN the spin moments within atomic spheres are V 0.18 μB.", "The crystal and its order are cubic, so to second order in the coupling no direction is favoured. The fourth-order constant that is left isn't calculated. In a metal it is usually some hundredths of a MJ/m³, but can be much more where an atom has a large orbital moment.", "The remaining notes are on the crystal's structure and ground state.", "The magnetic order is undecided, since the lowest states are too close to rank with confidence. DFT often gives a metal weak moments that the real one lacks, so this one's may not be real."]}, "run_times": {"this_property": ["r²SCAN single point with force-theorem magnetic anisotropy (8 atoms, 432 k-points, spin-polarised): 25 s on 4 vCPUs (AMD EPYC)."]}}